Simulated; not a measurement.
{"formula": "Sr6YAl(BO3)6", "space_group": "R-3", "property": "Seebeck coefficient against doping and temperature", "of": {"carriers": "electrons"}, "method": {"name": "Boltzmann equation at a constant relaxation time, on r²SCAN's bands with spin–orbit coupling", "program": "The DFT code and BoltzTraP2 26.3.1", "known_error": "In our only tests with gaps over 1 eV in r²SCAN, on three oxides and TiCoSb, whose gaps reach 2.2 eV, it fell short of all 14 measured coefficients, typically by a third."}, "notes": ["BoltzTraP2 interpolated the bands from 73 k-points that symmetry leaves distinct, and misses further points near the edges by about 2 meV.", "Each mass is that of one parabolic band with as many electrons and the same conductivity or Seebeck coefficient.", "The values without an axis are for grains of all orientations side by side.", "While one sign of carrier conducts, the coefficient depends on how the relaxation time changes with energy, and not on its length. The second set of values has scattering in proportion to the density of states, which in doped crystals missed measurements by more, nearly always falling short, and sometimes had the wrong sign.", "The highest power factor is sought among the dopings of 10¹⁷ to 10²¹ per cm³ that give the coefficient the carriers' own sign, and leave the Fermi level within 0.5 eV of the gap.", "Doping only moves the Fermi level in the static crystal's bands, which is crude at 10²¹ per cm³. Phonon drag and polarons are left out, and whether the crystal can be so doped or so heated isn't calculated.", "The remaining notes are on the crystal's structure and ground state.", "The gap in r²SCAN is typically 20 to 30% too narrow, by our tests."], "values": {"net_doping_per_cm3": [1e+18, 1e+19, 1e+20, 1e+21], "seebeck_coefficient_microvolt_per_K": {"300 K": [-410, -218, -72, -9], "600 K": [-500, -305, -129, -27], "900 K": [-556, -359, -175, -51]}, "seebeck_coefficient_with_scattering_by_density_of_states_microvolt_per_K": {"300 K": [-359, -173, -43, 72], "600 K": [-448, -254, -86, 50], "900 K": [-501, -305, -123, 24]}, "seebeck_coefficient_by_axis_microvolt_per_K": {"a": {"300 K": [-410, -218, -71, -9], "600 K": [-500, -304, -129, -28], "900 K": [-556, -359, -174, -52]}, "c": {"300 K": [-410, -219, -72, -9], "600 K": [-501, -305, -130, -25], "900 K": [-557, -360, -175, -49]}}, "conductivity_over_relaxation_time_1e18_per_ohm_m_s": {"300 K": [0.052, 0.52, 4.9, 24], "600 K": [0.05, 0.49, 4.7, 22], "900 K": [0.044, 0.44, 4.0, 18]}, "conductivity_over_relaxation_time_by_axis_1e18_per_ohm_m_s": {"a": {"300 K": [0.052, 0.52, 4.8, 23], "600 K": [0.049, 0.49, 4.6, 21], "900 K": [0.044, 0.43, 4.0, 18]}, "c": {"300 K": [0.053, 0.52, 4.9, 24], "600 K": [0.05, 0.5, 4.7, 22], "900 K": [0.045, 0.44, 4.1, 19]}}, "fermi_level_above_the_conduction_band_bottom_eV": {"300 K": [-0.06, 0.01, 0.14, 0.5], "600 K": [-0.17, -0.05, 0.12, 0.44], "900 K": [-0.31, -0.13, 0.08, 0.39]}, "conductivity_mass_in_electron_masses": {"300 K": [0.54, 0.54, 0.58, 1.2], "600 K": [0.57, 0.57, 0.61, 1.3], "900 K": [0.64, 0.65, 0.7, 1.5]}, "seebeck_mass_in_electron_masses": {"300 K": [0.52, 0.52, 0.53, 0.29], "600 K": [0.53, 0.53, 0.53, 0.45], "900 K": [0.54, 0.54, 0.55, 0.58]}, "highest_power_factor_over_relaxation_time_1e10_W_per_m_K2_s": {"300 K": 2.9, "600 K": 7.8, "900 K": 12}, "doping_at_that_power_factor_per_cm3": {"300 K": 3e+19, "600 K": 8e+19, "900 K": 1e+20}, "seebeck_coefficient_at_that_power_factor_microvolt_per_K": {"300 K": -137, "600 K": -142, "900 K": -158}, "gap_of_these_bands_eV": 5.75}, "structure": {"cell": {"a": 12.164, "c": 9.089}, "sites": [["Sr", "18f", 0.042, 0.4725, 0.3045], ["Y", "3a", 0, 0, 0], ["Al", "3b", 0, 0, 0.5], ["B", "18f", 0.0573, 0.1901, 0.244], ["O", "18f", 0.0088, 0.2633, 0.195], ["O", "18f", 0.0312, 0.8701, 0.151], ["O", "18f", 0.0413, 0.1494, 0.3884]], "relaxed_in": "r²SCAN", "starting_structure": "a calculated one from the Materials Cloud three-dimensional crystals database, as copied in the data set Massive Atomic Diversity"}, "ground_state": {"method": "r²SCAN", "program": "dft", "energy_above_hull_meV_per_atom": 0, "magnetic_order": "none"}, "notes_on_the_results": {"notes": ["The bands have a gap of 5.75 eV, against a gap of 5.74 eV without spin–orbit coupling.", "Within 0.3 eV of their bottom, the conduction bands have minima at Γ (one valley)."]}, "run_times": {"this_property": ["r²SCAN+SOC single point with band energies, 3 runs (32 atoms, 3×3×3 k-mesh): from 24 s (bands at 19 k-points) to 67 s (bands at 63 k-points) on 16 vCPUs (AMD EPYC), summing to 2.1 min.", "BoltzTraP2, band interpolation and Boltzmann transport (32 atoms, 23 bands, 73 irreducible k-points): 10 s on 4 vCPUs (AMD EPYC).", "BoltzTraP2, band interpolation and search for valleys (32 atoms, 23 bands, 73 irreducible k-points): 3 s on 4 vCPUs (AMD EPYC).", "Together these used 34 vCPU-minutes."]}}